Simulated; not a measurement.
{"series": "2 F at the O vacancy of amorphous Al₂O₃ in a stack of amorphous Al₂O₃ on amorphous InGaZnO₄, by its depth at interface 2, amorphous InGaZnO₄ over amorphous Al₂O₃", "what_changes": "its depth, and with it the local bonds and strain, which differ from site to site", "about": "These values are gathered from the members' own records, and the series may have further members that aren't given here. A pair of members is compared in the methods that have both. The methods disagree on it if two put it in opposite orders, each by more than any stated margin, and it's otherwise too close to tell if one is within that margin. Signs are counted likewise. A percentage is null where the mean size is within the margin. Agreement between methods doesn't show that they're right.", "quantities": [{"quantity": "the binding energy against the free atoms or radicals, in eV, with the Fermi level at mid-gap in amorphous InGaZnO₄", "methods_and_checks": ["Plane-wave PAW DFT, with waves that fade out about a cutoff of 510 eV and end at 561, the one k-point (¼, ¼, ¼) and 0.01 eV of Gaussian smearing. The meta-GGA r²SCAN and the screened hybrid HSE06 each relaxed all the atoms, at a fixed lattice. The learned potential PET-MAD proposed the forms. Each defect is in its lowest held charge, and a group such as OH is whole unless a note says otherwise. A layer's band edges are calculated apart, in the same functional on a k-mesh, and lined up by the potential at its inner atoms. They are the bulk material's, and lack a thin layer's confinement, though a monolayer's are those of the lone sheet. A crystal's have r²SCAN's shift from spin–orbit coupling, which nothing else has, and a glass's lie in the tails of its bands. Against 10 measured activation energies of H₂'s reaction with dangling bonds and of the H's loss, with zero-point terms, HSE06 was 0.35 eV off on average (16% of their size). That missed our marks, but beat predicting no change between like cases. The others' mean misses were: HISS 0.36 eV (17%), r²SCAN 0.39 eV (18%). At the Si and Ge of a channel, its barriers counted from H₂ in the gas were on average 0.33 eV too low (21%), and its energies to free an H atom 0.48 eV too high (18%). Some of the measured barriers count from H₂ dissolved in the oxide, which could move that first error by 0.1 eV (6%) either way. Those are all in Si, SiGe, SiC or SiO₂, and no other material's, passivant's or step's energy was checked. r²SCAN's anharmonic X–H stretches were on average 2.6% from 12 measured ones, some of them on free surfaces. That failed our check, as it did no better between like cases than predicting no change. Against 10 measured levels of dangling bonds at Si and SiC under SiO₂, HSE06 was 0.58 eV off on average (28% of the gap). That failed our check, as it did no better between like cases than predicting no change. On Si its +1/0 levels were on average 0.31 eV too low (28%), and its 0/−1 levels 0.13 eV too high (12%). On SiC those of a C adatom over a second-layer C, which may not be the measured centre, were 2.01 eV too high (62%). Against 46 measured levels of main-group defects in bulk crystals, placed in the middle of such stacks' channels, HSE06 gave a value for 43, and was 0.13 eV off on average (7% of the gap). That missed our marks, but beat predicting no change between like cases. Against 24 measured levels of transition metals placed likewise, HSE06 was 0.18 eV off on average (13% of the gap). That passed our check. Against 9 measured levels in insulators, which are less surely assigned, HSE06 gave a value for 7, and was 0.54 eV off on average (8% of the insulator's calculated gap), mostly too low. That missed our marks, but beat predicting no change between like cases. Against 36 measured valence offsets at insulators, HSE06 was 0.73 eV off on average (36% of their size), mostly too low. That missed our marks, but beat predicting no change between like cases. HSE06's isotropic hyperfine couplings were a median of 22% from 9 measured ones. That missed our marks, but beat predicting no change between like cases. For amorphous Al₂O₃ on amorphous InGaZnO₄, the HSE06 barrier for holes from amorphous InGaZnO₄ into amorphous Al₂O₃, as a mean over its interfaces, is 1.21 eV (127%) under one laboratory's measurement, and has the opposite sign, so which side's band edge is the higher is probably wrong here."], "members": [{"member": "at a depth of 0.4 Å (O214, which was bonded to two Al and two In)", "note": "At mid-gap HSE06 has the charge +2 when bare, and 0 with the passivant. Bare: In HSE06's charge +2 the atoms that have moved or rebonded reach nearly or right across the cell, so that form may need its own periodic images. Bare: In HSE06 these atoms have left their sites in the clean stack, by up to 1.7 Å: in charge +2, Zn46, Zn49, Al148 and Al177. The energies and levels of such a charge include that rearrangement. With the passivant: In HSE06 these atoms have left their sites in the clean stack, by up to 1.5 Å: in charge 0, Al148. The energies and levels of such a charge include that rearrangement.", "HSE06": 7.03, "HISS": 7.14, "r²SCAN": 8.46}, {"member": "at a depth of 1.4 Å (O194, which was bonded to three Al)", "note": "At mid-gap HSE06 has the charge +2 when bare, and 0 with the passivant. Bare: In r²SCAN charge +2 lies 1.99 eV lower, by its relaxation alone, once the defect has moved to a site nearby, which isn't counted here.", "HSE06": 6.84, "HISS": 6.91, "r²SCAN": 8.22}, {"member": "at a depth of 2.0 Å (O73, which was bonded to two Al)", "note": "At mid-gap HSE06 has the charge +2 when bare, and 0 with the passivant. Bare: In HSE06's charge +2 the atoms that have moved or rebonded reach nearly or right across the cell, so that form may need its own periodic images. ", "HSE06": 6.22, "HISS": 6.23, "r²SCAN": 7.57}, {"member": "at a depth of 5.1 Å (O234, which was bonded to three Al)", "note": "At mid-gap HSE06 has the charge +2 when bare, and 0 with the passivant. Bare: In r²SCAN charge +2 lies 0.22 eV lower, by its relaxation alone, once the defect has moved to a site nearby, which isn't counted here. Bare: In HSE06's charge +2 the stack has rebonded well beyond the defect, and an atom over 5 Å away has moved by over 1 Å. Its energy and levels include that rearrangement.", "HSE06": 5.64, "HISS": 5.74, "r²SCAN": 6.77}], "agreement": {"margin": 0.05, "all methods": {"on_each_member's_sign": {"agree": 4, "disagree": 0}, "on_each_pair's_order": {"agree": 6, "disagree": 0}}, "HISS against HSE06": {"on_each_member's_sign": {"agree": 4, "disagree": 0}, "on_each_pair's_order": {"agree": 6, "disagree": 0}, "mean_difference": 0.0725, "mean_absolute_difference_as_percent_of_the_mean_size": 1.1, "mean_absolute_difference_in_changes_between_members_as_percent_of_their_mean_size": 6.9}, "r²SCAN against HSE06": {"on_each_member's_sign": {"agree": 4, "disagree": 0}, "on_each_pair's_order": {"agree": 6, "disagree": 0}, "mean_difference": 1.32, "mean_absolute_difference_as_percent_of_the_mean_size": 20.6, "mean_absolute_difference_in_changes_between_members_as_percent_of_their_mean_size": 19.4}}}, {"quantity": "the energy that passivation takes up, in eV, with atoms exchanged with their elements and the Fermi level at mid-gap in amorphous InGaZnO₄", "methods_and_checks": ["Plane-wave PAW DFT, with waves that fade out about a cutoff of 510 eV and end at 561, the one k-point (¼, ¼, ¼) and 0.01 eV of Gaussian smearing. The meta-GGA r²SCAN and the screened hybrid HSE06 each relaxed all the atoms, at a fixed lattice. The learned potential PET-MAD proposed the forms. Each defect is in its lowest held charge, and a group such as OH is whole unless a note says otherwise. A layer's band edges are calculated apart, in the same functional on a k-mesh, and lined up by the potential at its inner atoms. They are the bulk material's, and lack a thin layer's confinement, though a monolayer's are those of the lone sheet. A crystal's have r²SCAN's shift from spin–orbit coupling, which nothing else has, and a glass's lie in the tails of its bands. Against 10 measured activation energies of H₂'s reaction with dangling bonds and of the H's loss, with zero-point terms, HSE06 was 0.35 eV off on average (16% of their size). That missed our marks, but beat predicting no change between like cases. The others' mean misses were: HISS 0.36 eV (17%), r²SCAN 0.39 eV (18%). At the Si and Ge of a channel, its barriers counted from H₂ in the gas were on average 0.33 eV too low (21%), and its energies to free an H atom 0.48 eV too high (18%). Some of the measured barriers count from H₂ dissolved in the oxide, which could move that first error by 0.1 eV (6%) either way. Those are all in Si, SiGe, SiC or SiO₂, and no other material's, passivant's or step's energy was checked. r²SCAN's anharmonic X–H stretches were on average 2.6% from 12 measured ones, some of them on free surfaces. That failed our check, as it did no better between like cases than predicting no change. Against 10 measured levels of dangling bonds at Si and SiC under SiO₂, HSE06 was 0.58 eV off on average (28% of the gap). That failed our check, as it did no better between like cases than predicting no change. On Si its +1/0 levels were on average 0.31 eV too low (28%), and its 0/−1 levels 0.13 eV too high (12%). On SiC those of a C adatom over a second-layer C, which may not be the measured centre, were 2.01 eV too high (62%). Against 46 measured levels of main-group defects in bulk crystals, placed in the middle of such stacks' channels, HSE06 gave a value for 43, and was 0.13 eV off on average (7% of the gap). That missed our marks, but beat predicting no change between like cases. Against 24 measured levels of transition metals placed likewise, HSE06 was 0.18 eV off on average (13% of the gap). That passed our check. Against 9 measured levels in insulators, which are less surely assigned, HSE06 gave a value for 7, and was 0.54 eV off on average (8% of the insulator's calculated gap), mostly too low. That missed our marks, but beat predicting no change between like cases. Against 36 measured valence offsets at insulators, HSE06 was 0.73 eV off on average (36% of their size), mostly too low. That missed our marks, but beat predicting no change between like cases. HSE06's isotropic hyperfine couplings were a median of 22% from 9 measured ones. That missed our marks, but beat predicting no change between like cases. For amorphous Al₂O₃ on amorphous InGaZnO₄, the HSE06 barrier for holes from amorphous InGaZnO₄ into amorphous Al₂O₃, as a mean over its interfaces, is 1.21 eV (127%) under one laboratory's measurement, and has the opposite sign, so which side's band edge is the higher is probably wrong here."], "members": [{"member": "at a depth of 0.4 Å (O214, which was bonded to two Al and two In)", "note": "At mid-gap HSE06 has the charge +2 when bare, and 0 with the passivant. Bare: In HSE06's charge +2 the atoms that have moved or rebonded reach nearly or right across the cell, so that form may need its own periodic images. Bare: In HSE06 these atoms have left their sites in the clean stack, by up to 1.7 Å: in charge +2, Zn46, Zn49, Al148 and Al177. The energies and levels of such a charge include that rearrangement. With the passivant: In HSE06 these atoms have left their sites in the clean stack, by up to 1.5 Å: in charge 0, Al148. The energies and levels of such a charge include that rearrangement.", "HSE06": -5.48, "HISS": -5.84, "r²SCAN": -6.75}, {"member": "at a depth of 1.4 Å (O194, which was bonded to three Al)", "note": "At mid-gap HSE06 has the charge +2 when bare, and 0 with the passivant. Bare: In r²SCAN charge +2 lies 1.99 eV lower, by its relaxation alone, once the defect has moved to a site nearby, which isn't counted here.", "HSE06": -5.29, "HISS": -5.61, "r²SCAN": -6.51}, {"member": "at a depth of 2.0 Å (O73, which was bonded to two Al)", "note": "At mid-gap HSE06 has the charge +2 when bare, and 0 with the passivant. Bare: In HSE06's charge +2 the atoms that have moved or rebonded reach nearly or right across the cell, so that form may need its own periodic images. ", "HSE06": -4.66, "HISS": -4.93, "r²SCAN": -5.86}, {"member": "at a depth of 5.1 Å (O234, which was bonded to three Al)", "note": "At mid-gap HSE06 has the charge +2 when bare, and 0 with the passivant. Bare: In r²SCAN charge +2 lies 0.22 eV lower, by its relaxation alone, once the defect has moved to a site nearby, which isn't counted here. Bare: In HSE06's charge +2 the stack has rebonded well beyond the defect, and an atom over 5 Å away has moved by over 1 Å. Its energy and levels include that rearrangement.", "HSE06": -4.09, "HISS": -4.45, "r²SCAN": -5.06}], "agreement": {"margin": 0.05, "all methods": {"on_each_member's_sign": {"agree": 4, "disagree": 0}, "on_each_pair's_order": {"agree": 6, "disagree": 0}}, "HISS against HSE06": {"on_each_member's_sign": {"agree": 4, "disagree": 0}, "on_each_pair's_order": {"agree": 6, "disagree": 0}, "mean_difference": -0.327, "mean_absolute_difference_as_percent_of_the_mean_size": 6.7, "mean_absolute_difference_in_changes_between_members_as_percent_of_their_mean_size": 6.5}, "r²SCAN against HSE06": {"on_each_member's_sign": {"agree": 4, "disagree": 0}, "on_each_pair's_order": {"agree": 6, "disagree": 0}, "mean_difference": -1.16, "mean_absolute_difference_as_percent_of_the_mean_size": 23.9, "mean_absolute_difference_in_changes_between_members_as_percent_of_their_mean_size": 19.2}}}]}